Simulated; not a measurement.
{"formula": "Sc4Ag3Sn", "space_group": "P4/mmm", "property": "electric field gradients and quadrupole couplings", "method": {"name": "r²SCAN", "program": "dft", "known_error": "In our tests on 74 crystals, 83 quadrupole couplings of various elements lay typically 10% from the measured ones, and within 25% four times in five, though small ones can be far off."}, "notes": ["The gradients are for atoms at rest. Vzz is the tensor's principal value of largest size. A coupling is the size of eQVzz/h, for the isotope's tabulated quadrupole moment Q (Stone, IAEA, INDC(NDS)-0833, 2021). A site's number counts its element's sites in the structure's order.", "Spin–orbit coupling is left out, which can move the gradients at and beside Sn. In our tests it moved some heavy elements' by next to nothing, and Bi's in Bi₂Se₃ by over half."], "caution": "Some of these results are doubtful; see the notes after them.", "structure": {"cell": {"a": 4.876, "c": 6.936}, "sites": [["Sc", "4i", 0, 0.5, 0.241], ["Ag", "1a", 0, 0, 0], ["Ag", "1b", 0, 0, 0.5], ["Ag", "1c", 0.5, 0.5, 0], ["Sn", "1d", 0.5, 0.5, 0.5]], "relaxed_in": "r²SCAN", "starting_structure": "a calculated one from the Alexandria database"}, "values": {"sites": {"Sc": {"Vzz_1e21_V_per_m2": -0.37, "asymmetry": 0.99, "isotope": "45Sc", "quadrupole_coupling_size_MHz": 1.97, "highest_NQR_line_MHz": 0.377}, "Ag1": {"Vzz_1e21_V_per_m2": 0.41, "asymmetry": 0.0}, "Ag2": {"Vzz_1e21_V_per_m2": -3.87, "asymmetry": 0.0}, "Ag3": {"Vzz_1e21_V_per_m2": 4.71, "asymmetry": 0.0}, "Sn": {"Vzz_1e21_V_per_m2": -1.33, "asymmetry": 0.0}}}, "ground_state": {"method": "r²SCAN", "program": "dft", "energy_above_hull_meV_per_atom": 45, "magnetic_order": "none"}, "notes_on_the_results": {"notes": ["At Ag1, Ag2, Ag3 and Sn, a coarser mesh of k-points may change the gradient by up to a quarter, or by 0.04 × 10²¹ V/m² where it is small.", "Where the asymmetry is near 1, Vzz's sign and axis say little."]}, "run_times": {"this_property": ["r²SCAN single point with electric field gradients (8 atoms, 2,304 k-points): 13 s on 16 vCPUs (AMD EPYC).", "r²SCAN single point with electric field gradients (8 atoms, 1,134 k-points): 20 s on 4 vCPUs (AMD EPYC).", "Together these used 4.8 vCPU-minutes."]}}